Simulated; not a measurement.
{"fragment": "PH3", "formula": "PH3", "face": "NiSi(111)", "about": "Part of a network of reactions for the thermal atomic layer deposition of NiSi on itself. The slab was cut from the crystal at rev-vdW-DF2's lattice (a = 5.156, b = 3.364, c = 5.600 Å), and is 8.2 Å thick, with its lowest 57% of atoms held and Ni and Si outermost. In rev-vdW-DF2 it had the lowest surface energy, by only 1 to 3%, of 39 endings of 9 low-index faces that aren't polar, each in its smallest cell, at chemical potentials midway between those of the film's equilibria with its two neighbouring solids. In rev-vdW-DF2's tests of this slab with Cl, CO and an adatom, a finer k-mesh than the energies' moved an energy of adsorption by up to 0.01 eV (0.8%), a wider cell (where the site was the same) by 0.009 eV (0.7%), and more held layers by 0.03 eV (2.3%), where the percentages are of those energies' mean size.", "method": "Plane-wave PAW DFT. rev-vdW-DF2 made the structures and vibrations, from starts that learned potentials proposed, and r²SCAN+rVV10, optB88-vdW and RPBE are single points on those structures. optB88-vdW is close kin to rev-vdW-DF2, so their agreement shows little, and RPBE has no dispersion, so it binds large fragments too weakly. A star marks what is adsorbed. Each fragment is alone in its cell on a clean face, where a film that grows is crowded and rough. Energies are electronic, with no zero-point energy unless they say so. The slab is Ni42Si48, with its lowest 51 atoms held, in a cell of 1.16 nm² by 25 Å, with a dipole correction. Its k-mesh is 2×2 shifted for structures and 3×3 shifted for energies, which are extrapolated from a Gaussian smearing of 0.2 eV. Each energy had a search for lower electronic states. rev-vdW-DF2's also tested for a magnet, and the other methods have spin only where it found one. Free molecules and solids were relaxed in rev-vdW-DF2 too, in cells and meshes of their own, and each method has one cutoff for them and the slab. Atoms count as bonded within 1.22 times the sum of their covalent radii plus 0.1 Å, and hollows of different stacking aren't told apart. Wavenumbers are with the slab held still, so by the reduced mass the stretch of a bond to one of its atoms is too low, by up to about half where that atom is much the lighter.", "search": "The learned potential PET-MAD relaxed 32 starts, which were made by docking it at random sites. It then tried 16 changes to the lowest. Another learned potential relaxed 96 more starts. DFT relaxed 4 of the proposed structures.", "known_errors": ["Against 9 binding energies of H, O and small molecules on Ru, Rh and Ir, derived from measurements, the mean absolute error was 0.33 eV (29% of the mean size) in rev-vdW-DF2, 0.49 (43%) in r²SCAN+rVV10, 0.33 (29%) in optB88-vdW and 0.29 (25%) in RPBE. In rev-vdW-DF2, all of them were too strong. RPBE's error is mostly that of NH₃ and two alkanes, which it binds too weakly or not at all. In rev-vdW-DF2, 7 differences between them of over 0.2 eV (0.61 on average) were 25% off, and 100% had the right sign. So rev-vdW-DF2 missed our pass mark (0.2 eV and 25%, with differences under 50% off and 85% right in sign). Trends between faces are barely tested. No measured case had a halogen, a precursor or a large ligand, or was on Mo or a compound.", "A random 75 early fragments were searched again, about three times as hard and from another seed. In rev-vdW-DF2 that found a state over 0.1 eV lower (3% of a mean formation energy) in 6 of them, by at most 0.8 eV. The larger ones among them had had about 50 to 65 starts on PET-MAD, where later ones have 112."], "first_starts_that_became_something_else_on_PET-MAD": {"PH2* + H*": 1}, "adsorption_energy_eV": {"reaction": "PH3(g) → PH3*", "rev-vdW-DF2": -0.82, "r²SCAN+rVV10": -0.96, "optB88-vdW": -0.78, "RPBE": -0.32, "range": "0.64 eV, 89% of their mean size (0.18 eV without RPBE)", "signs": "agree"}, "desorption": {"about": "Whole, by detailed balance with an ideal gas, assuming that every collision sticks with no barrier, on 15 sites a nm². It may react sooner. The adsorbate's atoms vibrate harmonically on a rigid slab, with imaginary modes and those under 50 cm⁻¹ raised to that, which understates the entropy of what is loosely bound.", "°C": [200, 300, 400], "rev-vdW-DF2_zero_point_change_on_adsorbing_eV": 0.1, "free_energy_of_adsorption_at_10_Pa_eV": {"rev-vdW-DF2": [0.37, 0.6, 0.83], "r²SCAN+rVV10": [0.24, 0.47, 0.69], "optB88-vdW": [0.41, 0.64, 0.87]}, "log10_rate_constant_per_s": {"rev-vdW-DF2": [8.1, 9.4, 10.3], "r²SCAN+rVV10": [6.7, 8.2, 9.3], "optB88-vdW": [8.5, 9.7, 10.6], "range": [1.8, 1.5, 1.3]}, "unbound_at_this_structure_or_too_weakly_bound_for_a_rate_in": ["RPBE"]}, "in_rev-vdW-DF2": {"bonded": "P to 1 Ni", "bonds_to_the_slab_Å": {"P1–Ni(s)": [2.19]}, "own_bonds_Å": {"P1–H2": 1.42, "P1–H3": 1.42, "P1–H4": 1.43}, "bader_charge_e": 0.15, "bader_charges_e": {"P1": 1.5, "H2": -0.45, "H3": -0.45, "H4": -0.45}, "work_function_eV": {"clean": 4.92, "with_it": 4.32}, "d_band_centre_of_the_bonded_atoms_when_clean_eV": -2.02, "largest_move_of_a_slab_atom_Å": 0.18, "wavenumbers_cm-1": "60 78 177 259 502 510 992 1066 1073 2310 2321 2326", "poses_and_their_eV_above_it_on_the_structures_mesh": [["P to 1 Ni", 0.0], ["P to 1 Si", 0.02], ["P to 1 Ni", 0.15]], "structure_Å": "P1 0.00 0.00 2.10; H2 -1.16 0.39 2.83; H3 0.93 0.87 2.74; H4 0.29 -1.19 2.83; Ni(s) -0.01 -0.11 -0.08"}, "run_times": ["a search for a fragment's poses with the learned potential PET-MAD (94 atoms): 167 s on 16 vCPUs (AMD EPYC).", "relaxations with a learned potential, and not DFT (94 atoms): 14 s on one shared H100.", "rev-vdW-DF2 relaxation of a slab, 5 runs (90 to 94 atoms): 40 to 201 s each on 16 vCPUs (AMD EPYC).", "rev-vdW-DF2 single point on a slab, with a search for lower electronic states, 4 runs (90 to 94 atoms): 27 to 441 s each on 16 vCPUs (AMD EPYC).", "r²SCAN+rVV10 single point on a slab, with a search for lower electronic states, 2 runs (90 to 94 atoms): 126 to 223 s each on 16 vCPUs (AMD EPYC).", "optB88-vdW single point on a slab, with a search for lower electronic states, 2 runs (90 to 94 atoms): 44 to 68 s each on 16 vCPUs (AMD EPYC).", "RPBE single point on a slab, with a search for lower electronic states, 2 runs (90 to 94 atoms): 29 to 58 s each on 16 vCPUs (AMD EPYC).", "rev-vdW-DF2 force constants of an adsorbate by finite differences in the DFT code (94 atoms): 595 s on 16 vCPUs (AMD EPYC)."]}